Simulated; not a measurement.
{"property": "binding of a point defect to a dislocation", "host": "AlAs", "host_structure": "zinc-blende", "dislocation": "30° Shockley partial", "burgers_vector": "1/6⟨112⟩, 2.32 Å long", "line": "⟨110⟩", "glide_plane": "{111}", "core": "Al core", "form": "glide set, with its core atoms paired along the line", "defect": "In in place of Al", "series": ["Substitutes for Al, and its vacancy, at the 30° Shockley partial (Al core) in AlAs, by defect", "In in place of Al at the dislocations of AlAs, by dislocation"], "definition": "The defect's energy in the perfect crystal less that at its best place found at the core, each over the same cell without it, so that a positive value means attraction. The defect is defined by the atoms added and removed, and may take any shape. The main value has the Fermi level at the middle of each method's own gap, and on each side the charge that HSE06 makes stable there, among those found. The cores' own bands keep their filling.", "cell": "A periodic cell of 576 atoms, 16.1 Å long along the line, has two straight dislocations of opposite sign, joined by a ribbon of intrinsic stacking fault. Each lies 19 Å from the nearest other, and the cell was strained to cancel its mean stress, except along the line. The two cores are chemically unlike, and can carry opposite charges, which shifts each one's electrostatic potential. One dislocation takes the defect.", "method": "Plane-wave PAW DFT in our DFT code, at 0 K, with no vibrations or spin–orbit coupling. Every run has a cutoff of 330 eV (the middle of its fade, and below the program's default for many elements), with our DFT code's larger frozen core for As, and Gaussian smearing of 0.01 eV. r²SCAN relaxed the structures, at its own lattice. The values in HSE06 and a dielectric-dependent r²SCAN hybrid (12.1% exact exchange, which is 1/ε∞ in r²SCAN) are single points on those. Each supercell's energy follows our DFT code's search for lower electronic states, magnetic ones included. The reference is a perfect supercell of 576 atoms with the same length along the line. Forces are under 0.02 eV/Å, at the k-point (¼, ¼, ¼). Charged cells have Kumagai and Oba's correction, with r²SCAN's static permittivity (a mean of 10.3), and the two cells are aligned by the potential at the atoms farthest from the cores. A charge counts only where our own test finds its carriers bound to the defect, and not spread through the cell or along a core. A carrier that only a hybrid's own relaxation would trap is missed.", "search": "At the core the learned potential PET-MAD made 62 relaxations, from unlike sites and from random leaps. At each charge of the main search another learned potential relaxed 42 starts. DFT relaxed 13 structures: the lowest of those and some sites picked for their strain or bonding, and at other charges its own lowest and some with a bond opened. The perfect crystal was searched likewise, with 4 in DFT.", "known_errors": "This kind of calculation missed its small check against measurements. In Si, r²SCAN binds neutral O 44% and neutral B 90% more strongly than measured, and neutral Au 53% more weakly, though measurements average over sites. A weaker check of sites, mostly against images of nitride alloys, passed with 9 of 10: in eight cases in GaN, AlN and diamond (four from one experiment) r²SCAN puts the solute on the observed side of the core, as its size alone would, and in GaN it picks the dislocation that gathers more Al, but not the one that gathers more Mg. Binding energies in other hosts, and the charge levels, are unchecked. In 15 repeats, a cell with 1.8 times the atoms changed r²SCAN's binding by 0.025 eV (3%) on average, and by up to 0.08 eV (20%) for a charged dopant in GaAs. In 5, a longer line changed it by 0.016 eV (1%) on average. In 29 random cases, two searches from different seeds, one twice as wide and neither with exchanges of atoms, gave main values within 0.05 eV in 25. For a vacancy and an interstitial in SiC they differed by 0.6 and 0.7 eV (19 and 66%). In 6 cases the energy at some charge differed by over 0.1 eV, so the other charges and the levels are less sure. On 67 bindings in 14 semiconductors, r²SCAN in VASP differed by 0.024 eV (2%) on average, and at most by 0.18 eV (43%), for Cu in InP. That leaves out five in which VASP ended in another spin state, and those in which it gave no value. In 58 tests of r²SCAN, PBEsol and RPBE on small cells, these settings gave forces within 0.5% of those at 600 eV with the default cores.", "charge": {"at_the_core": 0, "in_the_perfect_crystal": 0}, "binding_energy_eV": {"r²SCAN": 0.21, "HSE06": 0.18, "dielectric-dependent r²SCAN hybrid": 0.2}, "agreement": "All find attraction. They span 0.03 eV, or 15% of their mean size.", "by_charge": {"+3": {"r²SCAN at the core": "3 As at 2.54–2.55 Å, 1.0 μB, but not stable while the clean core is neutral, so the core itself may hold these carriers", "r²SCAN in the perfect crystal": "not calculated"}, "+2": {"r²SCAN at the core": "3 As at 2.54–2.55 Å, 0.0 μB, but not stable while the clean core is neutral, so the core itself may hold these carriers", "r²SCAN in the perfect crystal": "leaves holes in a band"}, "0": {"r²SCAN at the core": "3 As + 1 Al at 2.60–2.66 Å, 0.0 μB", "r²SCAN in the perfect crystal": "4 As at 2.60–2.61 Å, 0.0 μB", "binding_eV": {"r²SCAN": 0.21, "HSE06": 0.18}}, "−2": {"r²SCAN at the core": "changes the other dislocation's bonds, probably by passing carriers to it", "r²SCAN in the perfect crystal": "leaves electrons in a band"}}, "charge_levels": {"about": "Transitions between the charges that count, in eV above the perfect crystal's valence edge, so with no shallow, hydrogen-like ones. HSE06 has only the charges that r²SCAN makes stable in or near its gap, at the core or in the crystal. The core's are given only within the window in which the clean core stays neutral, as judged by the clean array's bands and by opening a bond to trap two carriers.", "r²SCAN": {"crystal's_gap": 1.81, "in_the_perfect_crystal": "none found", "window": [0.69, 1.4], "at_the_core": "none found", "binding_eV_with_the_Fermi_level_at_the_window's_ends": [0.21, 0.21]}, "HSE06": {"crystal's_gap": 2.09, "in_the_perfect_crystal": "none found", "window": [0.86, 1.83], "at_the_core": "none found", "binding_eV_with_the_Fermi_level_at_the_window's_ends": [0.23, 0.18]}}, "by_place": {"about": "r²SCAN's binding at each unlike place that it relaxed, with the charge 0 there and in the perfect crystal. It leaves out 1 where the defect didn't hold that charge or the other dislocation changed, which may be lower.", "columns": ["x from the core's middle (Å)", "y", "the clean site's volume (% over the crystal's)", "nearest atoms", "binding (eV)"], "rows": [[0.2, 0.6, 0.9, "3 As + 1 Al at 2.60–2.66 Å", 0.21], [0.1, 0.6, 1.9, "3 As + 1 Al at 2.59–2.66 Å", 0.18], [1.9, -2.9, 4.5, "4 As at 2.62–2.66 Å", 0.17], [-9.8, -9.5, 0.1, "4 As at 2.60–2.61 Å", 0.01, "between the dislocations"], [-1.0, 3.8, -4.9, "4 As at 2.58–2.61 Å", -0.12]]}, "structures_in_r²SCAN": {"about": "Of the main states. Atoms are given in Å from the guest, with z along the line, and at the core y normal to {111}. The crystal's nearest neighbours are 2.46 Å apart. A Löwdin charge depends on its basis, and suits only a comparison of the two places.", "clean_core": {"period_ang": 8.03, "in_8.03_ang_of_line": {"rings_of_3_4_5_or_7_atoms": {"5": 3}, "atoms_without_their_four_usual_neighbours": {"Al bonded to 1 Al and 3 As": 2}}, "shortest_and_longest_bonds_ang": {"Al–As": [2.41, 2.56], "Al–Al": [2.59, 2.59]}, "least_and_greatest_bond_angle_deg": [87, 128]}, "at_the_core": {"ang_from_the_core's_middle": 0.6, "side": "the extra half-plane's (compressed)", "clean_site's_Voronoi_volume_percent_over_the_crystal's": 0.9, "clean_site's_neighbours": {"Al": 1, "As": 3}, "electron's_potential_energy_at_the_clean_site_over_the_far_atoms'_eV": 0.92, "nearest_atoms": "3 As + 1 Al at 2.60–2.66 Å", "ang_off_its_site": 0.09, "host_atoms_that_moved_over_0.3_bonds": 0, "Lowdin_charge_e": 0.11, "moment_added_to_the_cell_muB": 0.0, "atoms": ["In 0.00 0.00 0.00", "As 2.29 -1.15 0.45", "As -0.02 2.47 0.88", "As -2.12 -1.05 1.19", "Al -0.08 0.03 -2.66", "Al -3.33 -0.26 -0.83", "Al -1.16 3.21 -1.12", "Al 3.26 -0.26 -1.60", "As -2.23 -1.07 -2.89", "Al 2.28 3.14 0.68", "Al 1.81 -3.52 0.03", "As -0.07 2.41 -3.17", "Al 3.19 -0.20 2.51", "As -3.41 2.22 -0.97", "As 1.95 -1.02 -3.59", "Al -1.87 -3.46 1.53", "As 3.36 2.22 -1.36", "As -0.59 -4.22 -0.41"]}, "in_the_perfect_crystal": {"nearest_atoms": "4 As at 2.60–2.61 Å", "ang_off_its_site": 0.0, "host_atoms_that_moved_over_0.3_bonds": 0, "Lowdin_charge_e": 0.29, "moment_added_to_the_cell_muB": 0.0, "relaxation_volume_from_the_cell's_pressure_ang3": 9.7, "atoms": ["In 0.00 0.00 0.00", "As 1.23 -0.87 2.12", "As 1.23 -0.87 -2.12", "As 0.00 2.60 0.00", "As -2.46 -0.87 0.00", "Al 0.00 0.00 4.05", "Al 0.00 0.00 -4.05", "Al 2.34 3.31 0.00", "Al 3.51 0.00 2.03", "Al 3.51 0.00 -2.03", "Al -2.34 -3.31 0.00", "Al -1.17 3.31 2.03", "Al -3.51 0.00 2.02", "Al 1.17 -3.31 2.03", "Al 1.17 -3.31 -2.03", "Al -1.17 3.31 -2.03", "Al -3.51 0.00 -2.03"]}}, "run_times": ["r²SCAN relaxation of the host alone in the dipole's cell, with a search for lower electronic states, in our DFT code (576 atoms): 28 s on one H100.", "a search of a defect's sites and shapes, with the learned potential PET-MAD, 2 runs (576 atoms): 156 to 173 s each on 16 vCPUs (AMD EPYC, Intel Xeon).", "r²SCAN relaxation of the defect in the dipole's cell, with a search for lower electronic states, in our DFT code, 13 runs (576 atoms): 28 to 154 s each on one H100.", "relaxations with a learned potential, and not DFT, 7 runs (576 atoms): 4 to 15 s each on one shared H100.", "r²SCAN relaxation of the host after the guest has left, in the dipole's cell, with a search for lower electronic states, in our DFT code, 2 runs (576 atoms): 42 to 47 s each on one H100.", "HSE06 single point of the defect in the dipole's cell, with a search for lower electronic states, in our DFT code, 4 runs (576 atoms): 48 to 50 s each on one H100.", "HSE06 single point of the host alone in the dipole's cell, with a search for lower electronic states, in our DFT code (576 atoms): 48 s on one H100.", "r²SCAN relaxation of carriers that the clean core traps, in the dipole's cell, with a search for lower electronic states, in our DFT code, 2 runs (576 atoms): 27 to 141 s each on one H100.", "HSE06 single point of carriers that the clean core traps, in the dipole's cell, with a search for lower electronic states, in our DFT code (576 atoms): 49 s on one H100.", "dielectric-dependent r²SCAN hybrid single point of the defect in the dipole's cell, with a search for lower electronic states, in our DFT code (576 atoms): 70 s on one H100.", "dielectric-dependent r²SCAN hybrid single point of the host alone in the dipole's cell, with a search for lower electronic states, in our DFT code (576 atoms): 67 s on one H100.", "r²SCAN relaxation of the host alone in the perfect supercell, with a search for lower electronic states, in our DFT code (576 atoms): 24 s on one H100.", "r²SCAN relaxation of the defect in the perfect supercell, with a search for lower electronic states, in our DFT code, 4 runs (576 atoms): 26 to 35 s each on one H100.", "HSE06 single point of the defect in the perfect supercell, with a search for lower electronic states, in our DFT code (576 atoms): 51 s on one H100.", "HSE06 single point of the host alone in the perfect supercell, with a search for lower electronic states, in our DFT code (576 atoms): 50 s on one H100.", "dielectric-dependent r²SCAN hybrid single point of the defect in the perfect supercell, with a search for lower electronic states, in our DFT code (576 atoms): 71 s on one H100.", "dielectric-dependent r²SCAN hybrid single point of the host alone in the perfect supercell, with a search for lower electronic states, in our DFT code (576 atoms): 72 s on one H100."]}